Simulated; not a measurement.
{"fragment": "CoCl", "formula": "CoCl", "covered_by": "Cl*, 9 in the cell, or 8.1 a nm²", "face": "CoSi₂(111)", "about": "Part of a network of reactions for the thermal atomic layer deposition of CoSi2 on itself. The slab was cut from the crystal at rev-vdW-DF2's lattice (a = 5.349 Å), and is 10.7 Å thick, with its lowest 50% of atoms held and Si outermost. In rev-vdW-DF2 it had the lowest surface energy of 18 endings of 9 low-index faces that aren't polar, each in its smallest cell, at chemical potentials midway between those of the film's equilibria with its two neighbouring solids. In rev-vdW-DF2's tests of this slab with Cl, CO and an adatom, a finer k-mesh than the energies' moved an energy of adsorption by up to 0.02 eV (1.6%), a wider cell (where the site was the same) by 0.01 eV (1.2%), and more held layers by 0.09 eV (7.5%), where the percentages are of those energies' mean size.", "method": "Plane-wave PAW DFT in our DFT code. rev-vdW-DF2 made the structures and vibrations, from starts that learned potentials proposed, and r²SCAN+rVV10, optB88-vdW and RPBE are single points on those structures. optB88-vdW is close kin to rev-vdW-DF2, so their agreement shows little. RPBE has no dispersion, so it binds large fragments too weakly, to the slab and to each other. A star marks what is adsorbed. Energies are electronic, with no zero-point energy unless they say so. PET-MAD ran with D3 dispersion. The slab is Co36Si72, with its lowest 54 atoms held, in a cell of 1.12 nm² by 27.5 Å, with a dipole correction. Its k-mesh is 2×2 shifted for structures and 3×3 shifted for energies, which are extrapolated from a Gaussian smearing of 0.2 eV. Each energy had a search for lower electronic states. rev-vdW-DF2's also tested for a magnet, and the other methods have spin only where it found one. In a bond or a structure the slab's atoms are marked (s) and the layer's (l), and z is from the slab's highest atom under the layer alone. Atoms count as bonded within 1.22 times the sum of their covalent radii plus 0.1 Å, and hollows of different stacking aren't told apart. Wavenumbers are with the slab held still, so by the reduced mass the stretch of a bond to one of its atoms is too low, by up to about half where that atom is much the lighter. The layer is held still too, so the stretch of a heavy atom's bond to one of its light atoms can be several times too low. The layer's copies are spectators, and whatever the equation names is added to them. Every structure has that same count, which stay whole on the slab but are arranged anew, and its energy is taken against the layer alone, as its own search arranged it, which needn't be the lowest way. What is added can squeeze the spectators into the rest of a small cell, which can cost more than on a wide face at this coverage. Only a metal atom that is added, bare or in a complex, may bond to spectators, and not if one of its ligands is their like. Any other bond to one counts as another species, and so as another step. Whether such a layer would form, or last at a process's temperature, isn't tested here.", "the_layer_alone_in_rev-vdW-DF2": {"copies_by_their_bonds": {"Cl to 1 Si": 9}, "it_rebuilds_the_face": "It moves atoms of the slab by up to about 0.9 Å."}, "known_errors": ["Against 9 binding energies of H, O and small molecules on Ru, Rh and Ir, derived from measurements, the mean absolute error was 0.33 eV (29% of the mean size) in rev-vdW-DF2, 0.49 (43%) in r²SCAN+rVV10, 0.33 (29%) in optB88-vdW and 0.29 (25%) in RPBE. In rev-vdW-DF2, all of them were too strong. RPBE's error is mostly that of NH₃ and two alkanes, which it binds too weakly or not at all. In rev-vdW-DF2, 7 differences between them of over 0.2 eV (0.61 on average) were 25% off, and 100% had the right sign. So rev-vdW-DF2 missed our pass mark (0.2 eV and 25%, with differences under 50% off and 85% right in sign). Trends between faces are barely tested. No measured case had a halogen, a precursor or a large ligand, or was on Mo or a compound.", "In all 26 whole reactions that were checked against tabulated enthalpies (of metal halides, carbonyls and RuO₄), all four methods put the way from the gaseous precursor to the film too far uphill, by a mean 1.6 to 1.9 eV a molecule (47% to 57% of the mean size). Their spread doesn't show this error, and how it's shared among the steps is unknown.", "That check is of clean faces. Among spectators only two values were checked, water's binding among O on Ru and CO's barrier to burning among O on Rh (with 0.44 of a layer, against the measured 0.5), and the mean absolute error was 0.18 eV (20% of the mean size) in rev-vdW-DF2, 0.33 (37%) in r²SCAN+rVV10, 0.18 (21%) in optB88-vdW and 0.27 (30%) in RPBE. These are too few for a pass.", "A lower arrangement may exist. A fragment that is no step's reactant has seldom had such a start.", "Of 161 random states and tops on covered faces, a search twice as long from another seed found one lower by over 0.1 eV for 29 (18%), by 1.12 eV at most, and only a higher one for 25. It found one for 1 of the 2 that had none.", "In 14 random cases with no spin in the narrower cells, VASP's r²SCAN+rVV10 gave the saddles' heights over their two ends within 0.008 eV of this program's on average (1.0% of their mean size), and 0.04 eV at worst."], "search": "The learned potential PET-MAD relaxed 56 starts, and then 32 changes to the lowest. One more had DFT's state on the clean face, held while the spectators settled. Some were set aside, as it bonded to a spectator (45 starts); a spectator rose out of contact with the slab (6 starts). Another learned potential relaxed the lowest again. DFT relaxed 5 of the proposed structures.", "reaction": "Co(solid) + HCl(g) → CoCl* + 0.5 H2(g)", "its_energy_eV": {"covered": {"rev-vdW-DF2": 1.23, "r²SCAN+rVV10": 1.18, "optB88-vdW": 1.25, "RPBE": 2.22, "range": "1.04 eV, 71% of their mean size (0.07 eV without RPBE)", "signs": "agree"}, "clean": {"rev-vdW-DF2": -1.17, "r²SCAN+rVV10": -1.05, "optB88-vdW": -1.18, "RPBE": -0.95}}, "rise_from_the_clean_face_eV": {"rev-vdW-DF2": 2.4, "r²SCAN+rVV10": 2.23, "optB88-vdW": 2.43, "RPBE": 3.16, "range": "0.93 eV, 36% of their mean size (0.20 eV without RPBE)", "signs": "agree"}, "in_rev-vdW-DF2": {"bonded": "Co to 3 Co and 4 Si", "bonded_on_the_clean_face": "Co to 3 Co and 4 Si; Cl to 1 Si", "bonds_to_the_slab_Å": {"Co1–Si(s)": [2.26, 2.26, 2.26, 2.43], "Co1–Co(s)": [2.65, 2.65, 2.7]}, "own_bonds_Å": {"Co1–Cl2": 2.09}, "bader_charge_e": -0.37, "bader_charges_e": {"Co1": 0.06, "Cl2": -0.43}, "work_function_eV": {"the_layer_alone": 5.96, "with_it": 5.71}, "moment_of_the_cell_μB": 1.38, "wavenumbers_cm-1": "56 60 131 215 217 406", "to_the_nearest_spectators_Å": ["Co1–Cl(l) 3.50", "Co1–Cl(l) 3.50", "Co1–Cl(l) 3.58"], "structure_Å": "Co1 0.00 0.00 0.83; Cl2 -0.04 0.03 2.92; Si(s) 0.02 -0.01 -1.59; Co(s) -1.84 -1.07 -0.74; Co(s) 1.87 -1.08 -0.79; Co(s) 0.01 2.13 -0.74; Si(s) 1.84 1.03 0.00; Si(s) 0.03 -2.10 0.00; Si(s) -1.83 1.06 0.03; Cl(l) 0.18 -3.39 1.68; Cl(l) 3.03 1.54 1.68; Cl(l) -3.01 1.74 1.69"}, "doubts": ["Some of these results are doubtful; see the notes after them."], "notes_on_the_results": {"doubts": ["In rev-vdW-DF2 1 of 5 starts of CoCl* didn't stay as they were. The lowest of those bonded to a spectator, or changed or pushed off one, 0.20 eV below the given state, which may be short-lived."]}, "run_times": ["a search for a fragment's layers with the learned potential PET-MAD (126 atoms): 2,509 s on 16 vCPUs (AMD EPYC).", "anneals by molecular dynamics, and relaxations with a learned potential, and not DFT (117 atoms): 111 s on one shared H100.", "relaxations with a learned potential, and not DFT, 2 runs (117 to 119 atoms): 1 s each on one shared H100.", "rev-vdW-DF2 relaxation of a slab in our DFT code, 8 runs (117 to 119 atoms): 76 to 657 s each on 16 vCPUs (AMD EPYC, Intel Xeon).", "rev-vdW-DF2 single point on a slab in our DFT code, with a search for lower electronic states, 2 runs (117 atoms): 38 to 367 s each on 16 vCPUs (AMD EPYC, Intel Xeon).", "a search for a fragment's poses with the learned potential PET-MAD (110 atoms): 263 s on 16 vCPUs (AMD EPYC).", "a search for a fragment's poses among spectators with the learned potential PET-MAD (119 atoms): 646 s on 16 vCPUs (Intel Xeon).", "a search for spectators' places around a held fragment with the learned potential PET-MAD (119 atoms): 216 s on 16 vCPUs (AMD EPYC).", "r²SCAN+rVV10 single point on a slab in our DFT code, with a search for lower electronic states (117 atoms): 190 s on 16 vCPUs (AMD EPYC).", "optB88-vdW single point on a slab in our DFT code, with a search for lower electronic states (117 atoms): 70 s on 16 vCPUs (AMD EPYC).", "RPBE single point on a slab in our DFT code, with a search for lower electronic states (117 atoms): 57 s on 16 vCPUs (AMD EPYC).", "rev-vdW-DF2 single point on a slab in our DFT code, with a search for lower electronic states (119 atoms): 283 s on 32 vCPUs (AMD EPYC).", "rev-vdW-DF2 force constants of an adsorbate by finite differences in our DFT code (119 atoms): 396 s on 16 vCPUs (AMD EPYC).", "r²SCAN+rVV10 single point on a slab in our DFT code, with a search for lower electronic states (119 atoms): 335 s on 32 vCPUs (Intel Xeon).", "optB88-vdW single point on a slab in our DFT code, with a search for lower electronic states (119 atoms): 167 s on 32 vCPUs (AMD EPYC).", "RPBE single point on a slab in our DFT code, with a search for lower electronic states (119 atoms): 137 s on 32 vCPUs (AMD EPYC)."]}